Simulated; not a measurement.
{"formula": "Ca2ZnSi2", "space_group": "C2/m", "property": "relaxed structure and formation energy", "method": {"name": "r²SCAN", "program": "dft", "known_error": "On alloys and other crystals with few anions or none in our tests, it missed measured formation enthalpies by 0.05 eV per atom and volumes by 1.5% on average. Its competing phases and elements may have used any of our builds. Put on one zero, their energies agreed within 0.13 meV per atom in nine of ten, but about one magnetic run in fifty ended in another state."}, "notes": ["A learned potential took the relaxation's first steps, and DFT finished it. No distortion of lower symmetry was looked for, except any that an order of spins or orbitals brings, so the crystal may be unstable against one.", "The hull is built from a list of measured and predicted phases of these elements, in the same method. Most of those were relaxed by a learned potential and then loosely by DFT, which in a few left the potential's cell as it was.", "The states at the Fermi level are averaged over about 0.1 eV.", "A label such as Ca1 counts that element's sites, in the structure's order.", "The formation energy is relative to fcc Ca, hcp Zn and diamond Si.", "Our list of phases has no other structure of this formula, so none was compared."], "caution": "Some of these results are doubtful; see the notes after them.", "structure": {"cell": {"a": 10.98, "b": 4.251, "c": 10.58, "beta": 116.2}, "sites": [["Ca", "4i", 0.1043, 0, 0.4053], ["Ca", "4i", 0.2879, 0, 0.846], ["Zn", "4i", 0.4378, 0, 0.1842], ["Si", "4i", 0.0382, 0, 0.9126], ["Si", "4i", 0.3915, 0, 0.3929]], "relaxed_in": "r²SCAN", "before_relaxation": {"source": "a calculated one from the Alexandria database", "space_group": "C2/m", "cell": {"a": 10.925, "b": 4.324, "c": 10.597, "beta": 117.14}, "sites": [["Ca", "4i", 0.1019, 0, 0.405], ["Ca", "4i", 0.29, 0, 0.8421], ["Zn", "4i", 0.4308, 0, 0.1804], ["Si", "4i", 0.0436, 0, 0.9168], ["Si", "4i", 0.3872, 0, 0.3929]]}}, "values": {"formation_energy_eV_per_atom": -0.504, "energy_above_hull_meV_per_atom": 57, "cohesive_energy_eV_per_atom": 3.5, "band_gap_eV": 0.0, "states_at_fermi_level_per_eV_per_atom": 0.27, "unenhanced_sommerfeld_coefficient_mJ_per_K2_per_mol_of_atoms": 0.65, "density_g_per_cm3": 3.02, "volume_Å3_per_atom": 22.16, "magnetic_order": "ferromagnetic", "kind_of_order_is_decided_in_this_method": true, "net_moment_μB_per_formula_unit": 0.27, "dimensions_of_bonding": 3, "is_polar": false, "nearest_neighbours_Å": {"Si–Si": 2.34, "Zn–Si": 2.42, "Ca–Si": 3.0}, "neighbours": {"Ca1": "6 Si at 3.00 to 3.21 Å, 2 Zn at 3.09 Å and 3 Ca (2 at 3.62 and 1 at 3.65 Å)", "Ca2": "7 Si (1 at 3.12, 4 at 3.22 and 2 at 3.30 Å) and 4 Zn (3 at 3.17 and 1 at 3.21 Å)", "Zn": "3 Si (2 at 2.42 and 1 at 2.48 Å) and 6 Ca (2 at 3.09, 3 at 3.17 and 1 at 3.21 Å)", "Si1": "1 Si at 2.34 Å, 2 Zn at 2.42 Å and 6 Ca at 3.02 to 3.30 Å", "Si2": "1 Si at 2.46 Å, 1 Zn at 2.48 Å (Si–Si–Zn 109°) and 7 Ca at 3.00 to 3.22 Å"}, "lowest_mixture_of_other_formulas": [{"formula": "CaZnSi", "space_group": "P6_3/mmc", "share_of_atoms": 0.6, "formation_energy_eV_per_atom": -0.53, "structure_is_from": "the Materials Project"}, {"formula": "CaSi", "space_group": "Cmcm", "share_of_atoms": 0.4, "formation_energy_eV_per_atom": -0.609, "structure_is_from": "the Materials Project"}], "energy_above_that_mixture_meV_per_atom": 57}, "notes_on_the_results": {"notes": ["DFT often gives a metal weak moments that the real one lacks, so this one's may not be real.", "Its electrons could fill whole bands, but these overlap the next by at least 0.87 eV."]}, "run_times": {"relaxation_and_ground_state": ["The learned potential PET-MAD, first guess at the structure, which DFT may not use (10 atoms): 13 s on 4 vCPUs (Intel Xeon).", "r²SCAN single point, 3 runs (10 atoms): from 9 s (162 k-points, light settings) to 12 s (48 k-points, spin-polarised) on 4 vCPUs (AMD EPYC), summing to 31 s.", "r²SCAN single point, 9 runs: from 6 s (10 atoms, 180 k-points, spin-polarised, light settings) to 20 s (10 atoms, 480 k-points, spin-polarised) on 16 vCPUs (AMD EPYC), summing to 2.1 min.", "r²SCAN relaxation (10 atoms, 200 k-points, 6 steps): 13 s on 16 vCPUs (AMD EPYC).", "r²SCAN single point with band energies (10 atoms, 480 k-points, bands at 283 k-points, spin-polarised): 24 s on 16 vCPUs (AMD EPYC).", "Together these used 46 vCPU-minutes."]}}